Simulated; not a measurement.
{"formula": "Ca2SnO4", "space_group": "Pbam", "property": "core-level binding energy in X-ray photoemission", "of": {"line": "O 1s"}, "method": {"name": "HSE06 without the valence electrons' spin–orbit coupling, with a core electron taken out of one atom in a supercell of 56 atoms, and the valence electrons relaxed (ΔSCF)", "program": "dft", "known_error": "In our tests without moments, this calculation in HSE06 missed 25 measured lines of B to Ti by 0.45 eV on average, mostly on the low side."}, "notes": ["The hole leaves the supercell charged. The DFT code adds 0.62 eV for its periodic images, with the electrons' permittivity of 3.6 to 3.8 that it gives in r²SCAN.", "Counted from the valence band's top, an energy tells as much of that top as of the atom's charge, and a spectrum that is counted from the Fermi level would lie higher.", "The sites of O are numbered as the structure lists them, and a value without a site is the mean over its atoms.", "The energies are the calculation's own, with no measured line to set their scale. In the supercell, the DFT code's search for a lower state of the electrons was off. Satellites, vibrations and surfaces are left out.", "The remaining notes are on the crystal's structure and ground state.", "The gap in r²SCAN is typically 20 to 30% too narrow, by our tests."], "values": {"binding_energy_from_the_valence_band_top_eV": 526.13, "binding_energy_from_the_valence_band_top_by_site_eV": {"O1": 526.22, "O2": 526.04}, "counted_from": "the valence band's top"}, "structure": {"cell": {"a": 5.743, "b": 9.717, "c": 3.266}, "sites": [["Ca", "4g", 0.0702, 0.3184, 0], ["Sn", "2b", 0, 0, 0.5], ["O", "4g", 0.2274, 0.0483, 0], ["O", "4h", 0.1357, 0.8073, 0.5]], "relaxed_in": "r²SCAN", "starting_structure": "a measured one from the Crystallography Open Database"}, "ground_state": {"method": "r²SCAN", "program": "dft", "energy_above_hull_meV_per_atom": 0, "magnetic_order": "none"}, "notes_on_the_results": {"notes": ["The same calculation in plain r²SCAN gives a mean of 527.55 eV. Part of that difference is the core's own, and alike in all of the element's crystals."]}, "run_times": {"this_property": ["HSE06 single point (14 atoms, 32 k-points): 13 s on 16 vCPUs (AMD EPYC).", "r²SCAN DFPT permittivity and Born charges with their ground state (14 atoms, 60 k-points, further k-points of its own for the field's response): 21 s on 16 vCPUs (Intel Xeon).", "pydefect, image-charge correction: 2 s on 4 vCPUs (AMD EPYC).", "HSE06 ΔSCF core-level binding energy from a ground state and a spin-polarised core-hole run, 2 runs (56 atoms, 8 k-points): 16 to 20 min each on 16 vCPUs (Intel Xeon).", "r²SCAN single point (14 atoms, 32 k-points): 8 s on 4 vCPUs (AMD EPYC).", "r²SCAN ΔSCF core-level binding energy from a ground state and a spin-polarised core-hole run, 2 runs (56 atoms, 8 k-points): 41 to 44 s each on 16 vCPUs.", "Together these used 10 vCPU-hours."]}}